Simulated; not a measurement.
{"formula": "AgCrTe4", "space_group": "P2/m", "property": "relaxed structure and formation energy", "method": {"name": "r²SCAN+rVV10", "program": "dft"}, "notes": ["A learned potential took the relaxation's first steps, and DFT finished it. No distortion of lower symmetry was looked for, except any that an order of spins or orbitals brings, so the crystal may be unstable against one.", "The values with spin–orbit coupling rest on a further run, with no atom moved and the spins started along c. All the others leave it out.", "The hull is built from a list of measured and predicted phases of these elements, in the same method. Most of those were relaxed by a learned potential and then loosely by DFT, which in a few left the potential's cell as it was.", "In our tests the cohesive energies of 22 transition metals missed by 0.4 eV per atom on average, and a compound carries its elements' errors in proportion.", "The states at the Fermi level are averaged over about 0.1 eV.", "A label such as Te1 counts that element's sites, in the structure's order.", "The formation energy is relative to fcc Ag, antiferromagnetic bcc Cr and trigonal Te.", "Our list of phases has no other structure of this formula, so none was compared.", "r²SCAN+rVV10 can give a metal moments that are too large, or that the real one lacks, and can choose the wrong order."], "values": {"formation_energy_eV_per_atom": -0.19, "energy_above_hull_meV_per_atom": 32, "cohesive_energy_eV_per_atom": 3.01, "band_gap_eV": 0.0, "states_at_fermi_level_per_eV_per_atom": 0.29, "unenhanced_sommerfeld_coefficient_mJ_per_K2_per_mol_of_atoms": 0.69, "density_g_per_cm3": 6.72, "volume_Å3_per_atom": 27.6, "magnetic_order": "antiferromagnetic", "kind_of_order_is_decided_in_this_method": true, "net_moment_μB_per_formula_unit": 0.0, "formation_energy_with_spin_orbit_eV_per_atom": -0.189, "band_gap_with_spin_orbit_eV": 0.0, "states_at_fermi_level_with_spin_orbit_per_eV_per_atom": 0.33, "dimensions_of_bonding": 3, "is_polar": false, "nearest_neighbours_Å": {"Cr–Te": 2.71, "Ag–Te": 2.72}, "neighbours": {"Ag": "6 Te (4 at 2.72 and 2 at 3.21 Å) [AgTe₆ octahedron, uneven bonds, angles 79 to 101°]", "Cr": "6 Te (2 at 2.71 and 4 at 2.76 Å) [CrTe₆ octahedron, angles 85 to 95°]", "Te1": "2 Cr at 2.76 Å, 1 Te at 2.85 Å and 1 Ag at 3.21 Å", "Te2": "1 Cr at 2.71 Å and 2 Ag at 2.72 Å"}, "lowest_mixture_of_other_formulas": [{"formula": "AgCr2Te4", "space_group": "Fd-3m", "share_of_atoms": 0.583, "formation_energy_eV_per_atom": -0.364, "structure_is_from": "the Materials Project"}, {"formula": "Te", "share_of_atoms": 0.292}, {"formula": "Ag2Te", "space_group": "P2_1/c", "share_of_atoms": 0.125, "formation_energy_eV_per_atom": -0.081, "structure_is_from": "the Materials Project"}], "energy_above_that_mixture_meV_per_atom": 32}, "structure": {"cell": {"a": 5.479, "b": 4.084, "c": 7.403, "beta": 91.35}, "sites": [["Ag", "1a", 0, 0, 0], ["Cr", "1f", 0, 0.5, 0.5], ["Te", "2m", 0.2933, 0, 0.3797], ["Te", "2n", 0.2275, 0.5, 0.8284]], "relaxed_in": "r²SCAN+rVV10", "before_relaxation": {"source": "a calculated one, made by putting other elements into a structure from the Materials Project or the Crystallography Open Database and relaxing it with the learned potential PET-OMat", "space_group": "P2/m", "cell": {"a": 5.476, "b": 4.119, "c": 7.548, "beta": 90.25}, "sites": [["Ag", "1a", 0, 0, 0], ["Cr", "1f", 0, 0.5, 0.5], ["Te", "2m", 0.2928, 0, 0.3823], ["Te", "2n", 0.2198, 0.5, 0.8195]]}}, "notes_on_the_results": {"notes": ["Through its 6 Te, Ag shares edges with 2 Ag and 4 Cr. Through its 6 Te, Cr shares edges with 4 Ag and 2 Cr.", "The relaxed crystal is itself among the listed phases, one built by analogy with a form of AuCrTe₄.", "It has no gap, as the valence and conduction bands overlap, by at least 0.63 eV.", "With spin–orbit coupling it has no gap, as the valence and conduction bands overlap by at least 0.57 eV. Without it there is none, as they overlap by at least 0.63 eV. The two overlaps come from different k-points, so a change in them needn't all be the coupling's."], "on_the_method": {"known_error": "On compounds with a large volume per atom in our tests, it missed measured formation enthalpies by 0.06 eV per atom and volumes by 1.7% on average. Its competing phases and elements may have used any of our builds. Put on one zero, their energies agreed within 0.13 meV per atom in nine of ten, but about one magnetic run in fifty ended in another state."}}, "run_times": {"relaxation_and_ground_state": ["r²SCAN+rVV10 single point (6 atoms, 48 k-points, spin-polarised): 10 s on 4 vCPUs (AMD EPYC).", "r²SCAN+rVV10 single point, 13 runs (spin-polarised): from 8 s (6 atoms, 280 k-points, light settings) to 39 s (12 atoms, 294 k-points) on 16 vCPUs (AMD EPYC), summing to 3.1 min.", "r²SCAN+rVV10 relaxation (6 atoms, 240 k-points, spin-polarised, 6 steps): 19 s on 16 vCPUs (AMD EPYC).", "r²SCAN+rVV10 single point with band energies, 3 runs (12 atoms, 294 k-points, spin-polarised): from 33 s (bands at 15 k-points) to 46 s (bands at 216 k-points) on 16 vCPUs (AMD EPYC), summing to 1.9 min.", "r²SCAN+rVV10 single point with density of states (12 atoms, 70 k-points, 560-point k-mesh for the density of states, spin-polarised): 25 s on 16 vCPUs (AMD EPYC).", "r²SCAN+rVV10+SOC single point with density of states (12 atoms, 70 k-points, 560-point k-mesh for the density of states): 1.7 min on 16 vCPUs (AMD EPYC).", "r²SCAN+rVV10+SOC single point with band energies (12 atoms, 70 k-points, bands at 13 k-points): 41 s on 16 vCPUs (AMD EPYC).", "Together these used 2.2 vCPU-hours."]}}